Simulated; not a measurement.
{"material": "amorphous GeO₂", "defect": "Ti in place of Ge", "method": "These results are calculated by density functional theory, in the hybrid HSE06 unless a key names another functional. The film is modelled by 6 periodic cells, with no surface, which were chosen from 11 for a low energy and a wide gap. First the learned potential PET-MAD-S 1.6 quenched them from the melt at about 60 K/ps, with springs to keep hot anions from pairing. r²SCAN then aged each by keeping whichever of over 100 local disturbances lowered it, and r²SCAN+rVV10 relaxed it to zero stress. Plain r²SCAN then relaxed its atoms once more. Each site is a random Ge atom of a cell. The film only relaxes about the defect, and isn't melted or annealed with it, so an impurity that was there during growth may be bonded otherwise. Our plane-wave PAW DFT code relaxed each charge at fixed volume and spin, first in r²SCAN (500 eV) from distorted starts and from the neighbouring charges' structures, and then in HSE06 (450 eV) from the best of those, at the k-point (¼, ¼, ¼), with Γ too for the band edges. Spin–orbit coupling and zero-point motion are left out. Charged cells have Kumagai and Oba's correction, and vertical levels that of Gake et al., both in our own code, with the film's dielectric constants from perturbation theory in r²SCAN, at Γ in one to three of its cells.", "known_error": "In our tests, mostly on vacancies, H and main-group guests in oxides and nitrides, a site's thermodynamic level in HSE06 moved by 0.05 eV in VASP at the same structures (root mean square), by 0.2 in a cell four times as large, and by 0.2 with 60% more starts, which moved a mean of six sites by 0.1. Most hardly moved, and a few by 1 eV or more. Those starts moved HSE06's vertical levels by 0.4 eV, and formation energies in both HSE06 and r²SCAN by 0.2, apart from two sites in Si₃N₄. Where we compared them, HSE06's gaps of such cells lay from about 1.5 eV under measured ones (SiO₂ and AlN) to about 1 over (Nb₂O₅), so whether a level near an edge is in a real film's gap isn't settled.", "check_against_measurements": "In HSE06, eleven vertical levels in amorphous oxides were 0.9 eV from measured absorption, photoemission and detrapping energies (root mean square), which misses our bar of 0.6, though an absorption also has the attraction that these leave out. The error in a change was 1.2 eV, against 2.1 for predicting none. HSE06's thermodynamic levels in two silicate glasses failed against redox potentials in melts: under 80% of pairs were in order, and changes were worse than predicting none. A melt compensates each charge and these cells don't, and the errors follow the defect's charge, by about 1 eV for each unit.", "definitions": "A level is the Fermi level at which two relaxed charges are equal in energy, whatever barrier lies between them. A vertical level keeps the atoms of its first charge, and has no attraction between electron and hole. Each method's edges are its own highest filled and lowest empty levels of the same cell with nothing added. They can be tail states, and they and the film's own traps can lie on the miscoordinated atoms that a fast quench leaves. U is the level at which a charge gains an electron less that at which it loses one. It is given only at sites where every carrier is on or beside the defect, and the spin on the Ti changes in both steps with no bond between anions made or broken, so its mean needn't be the difference of the mean levels. A carrier counts as spread if under about half of it lies in a sphere of 15 atoms' volume. So small a cell can't hold a shallow, hydrogen-like state. A state with no unpaired electron is spin-restricted. Each method has its own state of each charge, which is the lowest that it found, except that one with a spread carrier has to be 0.7 eV lower to count, and one with a carrier trapped elsewhere 0.5 eV. Charges that weren't tried can be lower, as the film itself can trap further carriers. A bond is any contact within 0.45 Å of the covalent radii's sum that no third atom bridges at over 80°. Formation energies have the Fermi level at the method's own valence edge, and exchange atoms with ω-Ti and Ge. They leave out what the glass itself gained, where undoing the defect shows a gain. If the Ti held all the change, its formal valence would be the charge plus 4. An atom's spin or share is that in its Voronoi cell.", "charges_tried": ["+1", "0", "−1", "−2"], "site": "1 of 6", "place_angstrom": [0.89, 6.27, 0.23], "bonds_of_the_Ge_that_was_there_in_r2scan": "O at 1.74, O at 1.75, O at 1.75, O at 1.77 Å", "the_host_cells_atoms_by_number_of_bonds_in_r2scan": {"Ge": {"4": 36}, "O": {"2": 72}}, "structure_before_relaxing_made_from_the_r2scan_host": {"lattice_angstrom": [[11.444, -0.068, -0.373], [-0.068, 12.42, 0.459], [-0.373, 0.459, 12.699]], "positions_angstrom": {"Ge1": [3.76, 1.46, 8.54], "Ge2": [0.64, 10.19, 10.14], "Ge3": [9.76, 11.11, 5.65], "Ge4": [7.08, 12.01, 9.67], "Ge5": [5.91, 4.74, 8.58], "Ge6": [6.96, 0.12, 1.42], "Ge7": [3.32, 8.8, 7.38], "Ge8": [0.88, 7.41, 3.14], "Ge9": [10.49, 8.45, 7.55], "Ge10": [5.76, 1.45, 11.22], "Ge11": [6.03, 5.96, 5.7], "Ge12": [4.54, 4.21, 11.34], "Ge13": [0.27, 11.69, 3.42], "Ge14": [8.16, 3.76, 5.12], "Ge15": [1.44, 3.83, 12.11], "Ge16": [4.86, 7.42, 12.42], "Ge17": [2.68, 9.98, 2.54], "Ge18": [5.54, 9.24, 9.69], "Ge19": [11.09, 4.19, 6.23], "Ge20": [-0.17, 1.21, 6.78], "Ge21": [9.24, 10.26, 10.93], "Ge22": [9.39, 7.96, 2.38], "Ge23": [6.57, 2.08, 7.36], "Ge24": [7.41, 10.18, 3.67], "Ge25": [11.04, 1.77, 0.88], "Ge26": [1.26, 6.89, 6.11], "Ge27": [7.54, 7.35, 8.1], "Ge28": [8.21, 2.91, 2.11], "Ge29": [9.81, 11.58, 0.73], "Ge30": [2.2, 9.34, 12.5], "Ge31": [4.9, 8.51, 4.62], "Ge32": [7.41, 5.89, 1.35], "Ge33": [0.74, 2.91, 9.08], "Ge34": [9.13, 7.42, 12.09], "Ge35": [1.94, 11.64, 7.79], "O36": [2.0, 11.35, 3.38], "O37": [0.73, 11.54, 9.04], "O38": [10.75, 7.72, 3.42], "O39": [8.85, 8.56, 10.79], "O40": [8.56, 11.0, 12.35], "O41": [9.99, 7.98, 0.74], "O42": [-0.13, 2.69, 5.87], "O43": [2.2, 10.05, 10.9], "O44": [10.34, 1.03, 12.32], "O45": [4.0, 8.82, 8.98], "O46": [7.2, 0.84, 10.44], "O47": [-0.19, 7.68, 6.62], "O48": [9.27, 7.39, 8.2], "O49": [3.12, 3.36, 11.92], "O50": [4.82, 2.18, 7.36], "O51": [8.93, 3.19, 3.67], "O52": [0.53, 3.16, 10.78], "O53": [8.59, 9.48, 2.59], "O54": [8.43, 6.52, 2.62], "O55": [9.79, 12.65, 6.44], "O56": [5.65, 8.4, 11.22], "O57": [6.99, 0.42, 7.7], "O58": [0.75, 5.27, 5.72], "O59": [0.22, 4.37, 8.26], "O60": [11.0, 10.74, 1.7], "O61": [6.97, 1.68, 2.2], "O62": [11.59, 8.7, 8.89], "O63": [5.23, 5.09, 7.0], "O64": [6.9, 4.88, 4.66], "O65": [10.4, 6.26, 11.86], "O66": [4.81, 5.71, 12.12], "O67": [1.22, 12.79, 6.71], "O68": [9.61, 2.77, 1.06], "O69": [6.83, 8.86, 8.59], "O70": [6.88, 6.09, 9.13], "O71": [2.57, 7.23, 7.22], "O72": [4.83, 6.77, 4.71], "O73": [4.55, 9.16, 6.2], "O74": [8.69, -0.15, 1.33], "O75": [0.0, 0.98, 2.76], "O76": [1.9, 7.39, 4.55], "O77": [6.58, 8.83, 4.34], "O78": [4.05, 9.3, 3.34], "O79": [2.1, 10.03, 7.13], "O80": [0.99, 2.8, 0.84], "O81": [7.37, 2.39, 5.86], "O82": [7.71, 6.5, 12.42], "O83": [2.35, 2.47, 8.58], "O84": [0.73, 8.37, 12.38], "O85": [6.99, 3.35, 8.51], "O86": [9.37, 4.56, 6.12], "O87": [4.39, 1.25, 10.16], "O88": [9.79, 9.9, 6.9], "O89": [6.29, 11.24, 2.87], "O90": [8.56, 11.1, 9.56], "O91": [7.15, 7.08, 6.42], "O92": [11.1, 10.93, 4.53], "O93": [5.89, 3.14, 11.66], "O94": [1.48, 8.75, 2.23], "O95": [4.52, 4.48, 9.6], "O96": [3.01, 10.24, 0.84], "O97": [10.94, 10.61, 10.99], "O98": [3.29, 8.02, 12.79], "O99": [8.21, 11.12, 4.89], "O100": [0.92, 6.08, 1.99], "O101": [5.96, 0.07, 0.0], "O102": [3.44, 12.25, 8.41], "O103": [5.73, 10.94, 10.03], "O104": [7.15, 4.21, 1.62], "O105": [1.58, 5.57, 12.19], "O106": [-0.32, 1.65, 8.48], "O107": [6.05, 6.98, 1.27], "Ti108": [0.89, 6.27, 0.23]}}, "gap_in_hse06_ev": 5.41, "gap_in_r2scan_ev": 4.13, "levels": [{"charges": "+1/0", "above_valence_edge_in_hse06_ev": 0.52, "below_conduction_edge_in_hse06_ev": 4.89, "above_valence_edge_in_r2scan_ev": -0.19, "notes_on_hse06": ["Here the spin changes on the atoms beside the Ti, and hardly on the Ti itself."]}, {"charges": "0/−1", "above_valence_edge_in_hse06_ev": 5.94, "below_conduction_edge_in_hse06_ev": -0.53, "notes_on_hse06": ["Here it lies above the conduction edge, so charge −1 is at best metastable."]}, {"charges": "−1/−2", "above_valence_edge_in_hse06_ev": 6.83, "below_conduction_edge_in_hse06_ev": -1.42, "notes_on_hse06": ["Here it lies above the conduction edge, so charge −2 is at best metastable."]}], "vertical_levels": [{"from_charge": "+1", "to_charge": "0", "above_valence_edge_in_hse06_ev": 2.4, "below_conduction_edge_in_hse06_ev": 3.01}, {"from_charge": "−1", "to_charge": "0", "above_valence_edge_in_hse06_ev": 4.59, "below_conduction_edge_in_hse06_ev": 0.82}, {"from_charge": "−2", "to_charge": "−1", "above_valence_edge_in_hse06_ev": 2.21, "below_conduction_edge_in_hse06_ev": 3.2}], "u_by_charge_in_hse06_ev": {"−1": 0.89}, "states_in_hse06": [{"charge": "+1", "unpaired_electrons": 1, "carriers": "on or beside the defect", "lowest_of_the_charges_tried_at_fermi_levels": "below 0.52 eV", "formation_energy_in_r2scan_ev": -4.0, "correction_included_in_hse06_ev": 0.31, "bonds_of_the_added_Ti": "O at 1.76, O at 1.77, O at 1.81, O at 1.97 Å", "atoms_with_most_spin": [{"atom": "O84", "spin": 0.66, "from_the_added_atom_angstrom": 2.0, "bonds": "Ge at 1.81, Ti at 1.97 Å"}, {"atom": "O94", "spin": 0.29, "from_the_added_atom_angstrom": 3.1, "bonds": "Ge at 1.77, Ge at 1.79 Å"}], "other_minima": [{"uncorrected_energy_over_this_in_hse06_ev": 0.3, "unpaired_electrons": 1}], "unpaired_electrons_tried_in_either_method": [1], "starts": {"HSE06": 3, "r²SCAN": 8}, "largest_force_ev_per_angstrom": 0.032, "relaxed_positions_of_atoms_that_moved_over_0.15_angstrom": {"Ge8": [0.79, 7.42, 3.26], "Ge30": [2.36, 9.47, 12.5], "O38": [10.68, 7.84, 3.45], "O65": [10.48, 6.51, 11.78], "O84": [0.79, 8.65, 12.89], "O98": [3.25, 7.99, 12.63], "O100": [0.79, 6.08, 2.14]}}, {"charge": "0", "unpaired_electrons": 0, "lowest_of_the_charges_tried_at_fermi_levels": "above 0.52 eV", "formation_energy_in_r2scan_ev": -4.19, "bonds_of_the_added_Ti": "O at 1.80, O at 1.80, O at 1.80, O at 1.83 Å", "unpaired_electrons_tried_in_either_method": [0], "starts": {"HSE06": 2, "r²SCAN": 7}, "largest_force_ev_per_angstrom": 0.009, "relaxed_positions_of_atoms_that_moved_over_0.15_angstrom": {"O47": [-0.19, 7.55, 6.71], "O94": [1.42, 8.82, 2.37]}}, {"charge": "−1", "unpaired_electrons": 1, "carriers": "on or beside the defect", "correction_included_in_hse06_ev": 0.28, "bonds_of_the_added_Ti": "O at 1.90, O at 1.92, O at 1.93, O at 1.94 Å", "atoms_with_most_spin": [{"atom": "Ti108", "spin": 0.89}], "other_minima": [{"uncorrected_energy_over_this_in_hse06_ev": 0.07, "unpaired_electrons": 1, "carriers": "some spread over the cell"}, {"uncorrected_energy_over_this_in_hse06_ev": 2.47, "unpaired_electrons": 1}], "unpaired_electrons_tried_in_either_method": [1], "starts": {"HSE06": 3, "r²SCAN": 9}, "largest_force_ev_per_angstrom": 0.016, "relaxed_positions_of_atoms_that_moved_over_0.15_angstrom": {"O36": [2.04, 11.54, 3.3], "O38": [10.72, 7.59, 3.49], "O47": [-0.2, 7.45, 6.82], "O52": [0.63, 2.86, 10.78], "O58": [0.88, 5.19, 5.83], "O65": [10.38, 6.31, 11.68], "O73": [4.62, 9.06, 6.3], "O76": [1.89, 7.46, 4.73], "O78": [4.01, 9.39, 3.51], "O84": [0.66, 8.61, 12.55], "O88": [9.94, 9.84, 6.81], "O94": [1.31, 8.99, 2.59], "O96": [3.11, 10.17, 0.95], "O100": [1.19, 6.21, 2.13], "O105": [1.58, 5.45, 11.87]}}, {"charge": "−2", "unpaired_electrons": 0, "carriers": "on or beside the defect", "correction_included_in_hse06_ev": 0.96, "bonds_of_the_added_Ti": "O at 1.62, O at 1.88, O at 1.90, O at 2.14 Å", "other_minima": [{"uncorrected_energy_over_this_in_hse06_ev": -0.48, "unpaired_electrons": 2, "carriers": "some away from the defect"}, {"uncorrected_energy_over_this_in_hse06_ev": -0.37, "unpaired_electrons": 0, "carriers": "some spread over the cell"}], "unpaired_electrons_tried_in_either_method": [0, 2], "starts": {"HSE06": 7, "r²SCAN": 13}, "largest_force_ev_per_angstrom": 0.043, "relaxed_positions_of_atoms_that_moved_over_0.15_angstrom": {"Ge4": [7.05, 12.08, 9.81], "Ge8": [0.64, 7.07, 3.45], "Ge10": [5.63, 1.67, 11.21], "Ge12": [4.07, 4.34, 11.25], "Ge15": [1.64, 3.51, 12.0], "Ge16": [5.02, 7.46, 12.25], "Ge17": [2.5, 9.68, 2.53], "Ge19": [11.13, 4.14, 6.39], "Ge22": [9.44, 8.12, 2.4], "Ge26": [1.3, 6.87, 6.33], "Ge30": [2.46, 9.63, 12.3], "Ge32": [7.6, 5.93, 1.28], "Ge33": [0.74, 2.7, 9.15], "Ge34": [9.42, 7.42, 12.14], "O36": [1.87, 11.02, 3.46], "O37": [0.66, 11.52, 8.9], "O38": [10.69, 8.11, 3.58], "O39": [9.06, 8.58, 10.86], "O41": [10.14, 8.05, 0.8], "O43": [2.26, 10.48, 10.79], "O46": [7.11, 0.92, 10.55], "O47": [-0.21, 7.47, 6.91], "O49": [3.3, 2.98, 12.27], "O52": [0.68, 2.54, 10.85], "O53": [8.42, 9.53, 2.45], "O54": [8.54, 6.62, 2.58], "O56": [5.99, 8.17, 10.97], "O58": [0.88, 5.21, 5.98], "O59": [0.14, 4.2, 8.45], "O65": [10.8, 6.4, 12.1], "O66": [4.72, 5.81, 11.98], "O69": [6.81, 8.91, 8.42], "O71": [2.62, 7.22, 7.41], "O75": [0.17, 0.94, 2.67], "O76": [1.75, 7.53, 4.8], "O78": [3.96, 9.17, 3.31], "O80": [0.98, 2.9, 0.72], "O82": [8.01, 6.45, 12.42], "O83": [2.3, 2.34, 8.42], "O84": [1.11, 8.57, 12.18], "O93": [5.69, 3.37, 11.4], "O94": [1.5, 8.28, 2.25], "O95": [4.35, 4.51, 9.47], "O96": [2.84, 10.31, 0.94], "O97": [10.94, 10.78, 10.98], "O98": [3.91, 8.75, 12.51], "O100": [2.39, 5.76, 0.92], "O101": [5.88, 0.31, 0.03], "O104": [7.31, 4.28, 1.64], "O105": [2.26, 4.84, 11.05], "O107": [6.22, 6.97, 1.1], "Ti108": [1.15, 6.78, 0.76]}}]}